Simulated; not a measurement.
{"formula": "K3LuSi2O7", "space_group": "P6_3/mmc", "property": "Bader charges", "method": {"name": "r²SCAN, with Bader's analysis of the density", "program": "our DFT code", "known_error": "In our tests on over 100 crystals, our DFT code's and VASP's mean charges of an element differed by 0.01 e in the median, and by about 0.3 e at most, in perchlorates, where our DFT code's match a calculation with all the electrons."}, "notes": ["Sites are numbered by element in the order of the structure's list, and are given only where an element's atoms differ by 0.05 e or more.", "A Bader charge is not an oxidation state: in a salt it's usually smaller, and in an alloy it also counts how the atoms share the space.", "Our own script averages the atoms' charges, and gives any maximum of the density on a bond between two like atoms of a non-metal or metalloid to those atoms.", "The remaining notes are on the crystal's structure and ground state.", "The gap in r²SCAN is typically 20 to 30% too narrow, by our tests."], "structure": {"cell": {"a": 5.723, "c": 13.979}, "sites": [["K", "2b", 0, 0, 0.25], ["K", "4f", "1/3", "2/3", 0.5892], ["Lu", "2a", 0, 0, 0], ["Si", "4f", "1/3", "2/3", 0.1318], ["O", "2c", "1/3", "2/3", 0.25], ["O", "12k", 0.1781, 0.3562, 0.0952]], "relaxed_in": "r²SCAN", "starting_structure": "a measured one from the Crystallography Open Database"}, "values": {"mean_charges_e": {"K": 0.85, "Lu": 2.27, "Si": 3.31, "O": -1.63}, "charges_of_unlike_sites_e": {"O1": -1.73, "O2": -1.62}, "mean_basin_volumes_Å3": {"K": 19.1, "Lu": 11.7, "Si": 2.8, "O": 16.7}}, "ground_state": {"method": "r²SCAN", "program": "our DFT code", "energy_above_hull_meV_per_atom": 0, "magnetic_order": "none"}, "notes_on_the_results": {"notes": ["The basins leave out 3% of the cell, where the density is under 0.001 electrons per bohr³."]}, "run_times": {"this_property": ["Our DFT code, r²SCAN single point with Bader charges (26 atoms, 147 k-points): 36 s on 4 vCPUs (AMD EPYC)."]}}